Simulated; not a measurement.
{"defect": "interstitial O", "place": "0.1 Å into the amorphous SiO₂ from interface 2, 4H-SiC(1-100) under SiO₂", "stack": "SiO₂ on 4H-SiC(1-100)", "series": ["interstitial O in a stack of SiO₂ on 4H-SiC(1-100), by its depth at interface 2, 4H-SiC(1-100) under SiO₂"], "model": "The clean cell has 265 atoms and is 12.3 × 10.1 Å in the plane. It repeats 13 Å of 4H-SiC and 12 Å of amorphous SiO₂, with no vacuum. In the plane the 4H-SiC has r²SCAN's lattice constant (a = 3.078 Å). The film is one small, fully bonded network of about 2.2 g/cm³, which stands in for the glass. Interface 1 has seven Si–O, four C–Si and three C–O bonds to the film. Interface 2 has seven Si–O, five C–Si and two C–O bonds to the film. The cell is one of 48 networks that were annealed by switching bonds under a model of springs, with four H atoms on chosen sorts of site. The learned potential PET-MAD relaxed the lowest, and r²SCAN chose among eight for a low energy, a clean gap, a small field in the channel and a usual density. The cell was aged until 47 anneals and pushes with PET-MAD proposed nothing that r²SCAN put 0.01 eV lower. r²SCAN then relaxed its atoms and its period. A real interface has many local structures, and this is only one.", "method": "Plane-wave PAW DFT in our DFT code, with waves that fade out about a cutoff of 510 eV and end at 561, the one k-point (¼, ¼, ¼) and 0.01 eV of Gaussian smearing. The meta-GGA r²SCAN and the screened hybrid HSE06 each relaxed all the atoms, at a fixed lattice. The learned potential PET-MAD, which knows no charge, relaxed 72 starts near this site and proposed 28 forms. Rough neutral single points, and then the relaxed states' orbitals, suggested which charges could be stable with the Fermi level between about -1.6 and 4.7 eV on HSE06's scale below. No charge past ±4 was tried, nor past ±2 in a cell that differs from the clean one only by an O atom or an added H. r²SCAN relaxed the likeliest forms, and some that were built by rule, with the charge +2, +1, 0, −1 or −2. In each charge that it held, it also relaxed any new form among the lowest two that another learned potential found from those forms and 32 or more distortions. That search had two rounds, whose starts and forms are counted together, repeats included. The second had more and other distortions, and handed up to twice as many forms to r²SCAN. HSE06 relaxed the lowest of them and further starts, with the charge +2, +1, 0, −1 or −2. Each charge's lowest state was then solved again, in every functional, with a free spin and a search for lower electronic states. A charge counts only if it stays at the defect. Its periodic images are removed by this study's own solution of Komsa and Pasquarello's model, with a Gaussian charge and a fitted dipole between layers of calculated permittivity, lined up at the far atoms. As a check, HSE06 relaxed each state again in a cell of twice the area, without that search. A layer's band edges are calculated apart, in the same functional on a k-mesh, and lined up by the potential at its inner atoms. They are the bulk material's, and lack a thin layer's confinement, though a monolayer's are those of the lone sheet. A crystal's have r²SCAN's shift from spin–orbit coupling, which nothing else has, and a glass's lie in the tails of its bands. No energy has vibrations or temperature.", "known_errors": "Against 10 measured levels of dangling bonds at Si and SiC under SiO₂, HSE06 was 0.58 eV off on average (28% of the gap). That failed our check, as it did no better between like cases than predicting no change. On Si its +1/0 levels were on average 0.31 eV too low (28%), and its 0/−1 levels 0.13 eV too high (12%). On SiC those of a C adatom over a second-layer C, which may not be the measured centre, were 2.01 eV too high (62%). On the hollow site, which was tried afterwards, its +1/0 level was 0.43 eV too low (13%), and its 0/−1 level 0.92 eV too high (28%). Against 46 measured levels of main-group defects in bulk crystals, placed in the middle of such stacks' channels, HSE06 gave a value for 43, and was 0.13 eV off on average (7% of the gap). That missed our marks, but beat predicting no change between like cases. Against 24 measured levels of transition metals placed likewise, HSE06 was 0.18 eV off on average (13% of the gap). That passed our check. Against 9 measured levels in insulators, which are less surely assigned, HSE06 gave a value for 7, and was 0.54 eV off on average (8% of the insulator's calculated gap), mostly too low. That missed our marks, but beat predicting no change between like cases. Against 36 measured valence offsets at insulators, HSE06 was 0.73 eV off on average (36% of their size), mostly too low. That missed our marks, but beat predicting no change between like cases. HSE06's isotropic hyperfine couplings were a median of 22% from 9 measured ones. That missed our marks, but beat predicting no change between like cases. A 4×4 k-mesh moved r²SCAN's formation energies of seven defects by up to 0.03 eV (about 1%) in a stack on Si that is 12 Å wide, and a Si vacancy's by 0.18 eV (about 5%) in one of 11 Å. The search for forms had one round unless the method says two, and it can miss a lower one, above all in a glass. After one round, a harder search put some charge over 0.1 eV lower in r²SCAN in 18 of 70 random defects, by 0.55 eV on average (19% of those formation energies) and up to 1.3. After two, a third round did so in 8 of 50 others, by 0.47 eV on average (23% of those formation energies) and up to 1.0. A state with fewer than two unpaired electrons had our DFT code's light search for lower electronic states, and its standard one lowered none of 180 such states. In 139 defects, VASP's r²SCAN levels on the same structures differed by 0.02 eV on average (0.8% of the first layer's HSE06 gap).", "notes": ["In HSE06's charge −1 the defect's rebonding has left C39 short of a bond, about 4 Å away and 2.9 Å into the 4H-SiC from interface 2, 4H-SiC(1-100) under SiO₂. In HSE06's charge −2 the defect's rebonding has left C20 short of a bond, about 5 Å away and 1.3 Å into the 4H-SiC from interface 2, 4H-SiC(1-100) under SiO₂. A carrier on such an atom counts as staying at the defect, but the place given and the model of the images don't follow it there. ", "The defect may have further levels in its own layer's wider gap, since a charge whose orbital lies in the bands of 4H-SiC can't be kept on it here.", "In charge −1 it lies 1.1 Å into the amorphous SiO₂ from interface 2, 4H-SiC(1-100) under SiO₂.", "In charge −2 it lies 2.9 Å into the amorphous SiO₂ from interface 2, 4H-SiC(1-100) under SiO₂.", "At a level outside the gap of 4H-SiC, one of the two charges would in time give its carrier to those bands. It stays at the defect here, since this thin cell's gap is wider or its own atoms hold it."], "conventions": "Edges, levels and orbitals count from each functional's own valence edge of 4H-SiC, where that layer comes nearest to the defect. A formation energy has the Fermi level there, and exchanges atoms with O₂ molecules. Atoms keep their numbers in the clean stack. The near atoms' places count from the defect's centre, with z across the layers. Each is at its periodic image nearest that, so a bond may cross the cell's edge. An IAO charge is an atom's charge in our DFT code's intrinsic atomic orbitals. A distortion includes any shift of whole layers against each other, which so small a cell can exaggerate.", "band_edges_eV": {"HSE06": {"4H-SiC": {"valence": 0.0, "conduction": 3.13}, "amorphous SiO₂": {"valence": -2.5, "conduction": 4.98}}, "HISS": {"4H-SiC": {"valence": 0.0, "conduction": 3.67}, "amorphous SiO₂": {"valence": -2.81, "conduction": 5.73}}, "TASK": {"4H-SiC": {"valence": 0.0, "conduction": 2.96}, "amorphous SiO₂": {"valence": -2.3, "conduction": 6.2}}, "r²SCAN": {"4H-SiC": {"valence": 0.0, "conduction": 2.6}, "amorphous SiO₂": {"valence": -2.07, "conduction": 4.29}}, "G₀W₀ from HSE06, in the bulk crystal, on HSE06's scale, with no like correction to the defect's levels": {"known_error": "G₀W₀'s edges aren't shown to be better than the hybrids'.", "4H-SiC": {"valence": -0.68, "conduction": 3.01}}}, "lowest held charges as the Fermi level rises through the gap of 4H-SiC": {"HSE06": ["+2", "+1", "0", "−2"], "HISS": ["+2", "+1", "0", "−2"], "TASK": ["+1", "0", "−2"], "r²SCAN": ["+1", "0", "−2"]}, "charge_transition_levels": [{"charges": "+2/+1", "eV": {"HSE06": 0.28, "HISS": 0.39, "TASK": -0.03, "r²SCAN": -0.15}, "against 4H-SiC": {"in the gap": ["HSE06", "HISS"], "under the valence edge": ["TASK", "r²SCAN"]}, "in_HSE06": {"both_charges_can_be_the_lowest": true, "mass_weighted_distortion_angstrom_root_u": 1.7, "from the edges of 4H-SiC, eV": {"over_valence": 0.28, "under_conduction": 2.86}, "from the edges of amorphous SiO₂, eV": {"over_valence": 2.77, "under_conduction": 4.7}, "at the fixed atoms of charge +2": {"vertical_level_eV": 1.32, "relaxation_energy_eV": 1.05}, "eV in a cell of twice the area": 0.29}}, {"charges": "+1/0", "eV": {"HSE06": 0.99, "HISS": 1.33, "TASK": 0.83, "r²SCAN": 0.69}, "against 4H-SiC": {"in the gap": ["HSE06", "HISS", "TASK", "r²SCAN"]}, "in_HSE06": {"both_charges_can_be_the_lowest": true, "mass_weighted_distortion_angstrom_root_u": 6.3, "note": "The two charges differ in their bonds, so the distortion and any relaxation energy include that rebonding, which may have a barrier.", "from the edges of 4H-SiC, eV": {"over_valence": 0.99, "under_conduction": 2.14}, "from the edges of amorphous SiO₂, eV": {"over_valence": 3.49, "under_conduction": 3.99}, "at the fixed atoms of charge +1": {"vertical_level_eV": 3.04, "relaxation_energy_eV": 2.05}, "at the fixed atoms of charge 0": {"vertical_level_eV": -0.09, "relaxation_energy_eV": 1.08}, "eV in a cell of twice the area": 0.99}}, {"charges": "0/−1", "eV": {"HSE06": 3.42, "HISS": 3.75, "TASK": 2.61, "r²SCAN": 2.74}, "against 4H-SiC": {"over the conduction edge": ["HSE06", "HISS", "r²SCAN"], "in the gap": ["TASK"]}, "in_HSE06": {"both_charges_can_be_the_lowest": false, "mass_weighted_distortion_angstrom_root_u": 12.5, "note": "The two charges differ in their bonds, so the distortion and any relaxation energy include that rebonding, which may have a barrier.", "from the edges of 4H-SiC, eV": {"over_valence": 3.42, "under_conduction": -0.28}, "from the edges of amorphous SiO₂, eV": {"over_valence": 5.91, "under_conduction": 1.56}, "at the fixed atoms of charge −1": {"vertical_level_eV": 0.63, "relaxation_energy_eV": 2.79}, "eV in a cell of twice the area": 3.46}}, {"charges": "0/−2", "eV": {"HSE06": 2.79, "HISS": 3.23, "TASK": 1.89, "r²SCAN": 2.21}, "against 4H-SiC": {"in the gap": ["HSE06", "HISS", "TASK", "r²SCAN"]}, "in_HSE06": {"both_charges_can_be_the_lowest": true, "mass_weighted_distortion_angstrom_root_u": 24.4, "note": "The two charges differ in their bonds, so the distortion and any relaxation energy include that rebonding, which may have a barrier.", "from the edges of 4H-SiC, eV": {"over_valence": 2.79, "under_conduction": 0.34}, "from the edges of amorphous SiO₂, eV": {"over_valence": 5.29, "under_conduction": 2.18}, "eV in a cell of twice the area": 2.81}}, {"charges": "−1/−2", "eV": {"HSE06": 2.17, "HISS": 2.71, "TASK": 1.18, "r²SCAN": 1.68}, "against 4H-SiC": {"in the gap": ["HSE06", "HISS", "TASK", "r²SCAN"]}, "in_HSE06": {"both_charges_can_be_the_lowest": false, "mass_weighted_distortion_angstrom_root_u": 19.6, "note": "The two charges differ in their bonds, so the distortion and any relaxation energy include that rebonding, which may have a barrier.", "from the edges of 4H-SiC, eV": {"over_valence": 2.17, "under_conduction": 0.97}, "from the edges of amorphous SiO₂, eV": {"over_valence": 4.66, "under_conduction": 2.81}, "at the fixed atoms of charge −1": {"vertical_level_eV": 3.44}, "eV in a cell of twice the area": 2.16}}], "U = E(q+1) + E(q−1) − 2E(q), in eV, by q": {"+1": {"HSE06": 0.71, "HISS": 0.94, "TASK": 0.86, "r²SCAN": 0.84}, "0": {"HSE06": 2.43, "HISS": 2.42, "TASK": 1.78, "r²SCAN": 2.05}, "−1": {"HSE06": -1.25, "HISS": -1.05, "TASK": -1.42, "r²SCAN": -1.06}}, "to_add_to_HSE06's_formation_energies_eV": {"with O from amorphous SiO₂ that is in equilibrium with the element Si": 4.29}, "agreement_of_the_functionals": {"formation_energies_of_one_sign": "5 of 5"}, "run_times": ["r²SCAN relaxation in our DFT code, 36 runs (265 to 266 atoms): 40 to 665 s each on 16 vCPUs (AMD EPYC, AMD EPYC 9755, Intel Xeon, Intel Xeon 6975P-C).", "search of the defect's forms with the learned potential PET-MAD, 2 runs (266 atoms): 447 to 618 s each on 16 vCPUs (AMD EPYC, Intel Xeon).", "r²SCAN single point with a search for lower states in our DFT code, 7 runs (265 to 266 atoms): 95 to 307 s each on 16 vCPUs (AMD EPYC, Intel Xeon, Intel Xeon 6975P-C).", "r²SCAN rough single points on the proposed forms in our DFT code, 8 runs (266 atoms): 47 to 106 s each on 16 vCPUs (AMD EPYC, Intel Xeon, Intel Xeon 6975P-C).", "relaxations with a learned potential, and not DFT, 7 runs (266 atoms): 6 to 17 s each on one shared H100.", "HSE06 relaxation in our DFT code, 7 runs (265 to 266 atoms): 206 to 603 s each on 16 vCPUs (AMD EPYC).", "HSE06 single point with a search for lower states in our DFT code (265 atoms): 29 s on one H200.", "HSE06 single point with a search for lower states in our DFT code, 5 runs (266 atoms): 503 to 1,844 s each on 32 vCPUs (AMD EPYC, Intel Xeon).", "HISS single point with a search for lower states in our DFT code, 6 runs (265 to 266 atoms): 43 to 60 s each on one H100.", "TASK single point with a search for lower states in our DFT code, 5 runs (266 atoms): 11 to 13 s each on one H100.", "TASK single point with a search for lower states in our DFT code (265 atoms): 78 s on 16 vCPUs (AMD EPYC).", "HSE06 single point with a search for lower states in our DFT code, 6 runs (266 atoms): 28 to 76 s each on one H100.", "r²SCAN relaxation in our DFT code (265 atoms): 11 s on one H100.", "HSE06 relaxation in our DFT code, 6 runs (530 to 531 atoms): 26 to 63 s each on one H100."]}